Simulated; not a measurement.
{"formula": "Sr5Ga6O14", "space_group": "P2_1/c", "property": "point defect", "of": {"defect": "interstitial Ga"}, "method": {"name": "r²SCAN supercell at one k-point, searched from several starting structures in PBEsol, relaxed in VASP, given its energies by single points in our DFT code, corrected for its size, and set against HSE06's band edges", "program": "VASP 6.6.1 for the supercells' structures, with our DFT code for their energies, our DFT code for the band edges and the permittivity, and pydefect 0.10.1 for the correction", "known_error": "This sort of defect wasn't checked systematically, but donors' levels deeper than 0.1 eV were 0.4 eV from measured ones on average, and anion vacancies' 0.6 eV; formation energies were 0.5 eV off for Schottky and Frenkel pairs, nearly all in halides, and a like calculation of neutral oxygen vacancies was 0.8 eV off. All those tests but the oxygen vacancies' had VASP's energies for the supercells, and not our DFT code's. The cells weren't relaxed again in our DFT code, which would usually change the energies only slightly. A capture's relaxation and emission peak are more sensitive to that."}, "notes": ["Charges from +3 to +1 were calculated, in a supercell of 100 atoms whose images lie 11.6 Å apart. There, at one mean-value k-point, away from Γ, VASP relaxed eight defect structures with PBEsol, and then, with r²SCAN, the best at each charge that the defect held. A relaxation stops, often at its first step in the second functional, once it is predicted to gain under 4 meV more in the first or 8 meV in the second, and that gain is counted. One that runs out of steps may have up to 50 meV left. The size correction (after Kumagai and Oba) uses a static permittivity of 8.2 to 12.2 by axis.", "The remaining notes are on the crystal's structure and ground state.", "The measured crystal that matches it was made under high pressure, and may be only metastable at normal pressure.", "The gap in r²SCAN is typically 20 to 30% too narrow, by our tests."], "caution": "Some of these results are doubtful; see the notes after them.", "structure": {"cell": {"a": 8.156, "b": 8.191, "c": 10.894, "beta": 92.33}, "sites": [["Sr", "2a", 0, 0, 0], ["Sr", "4e", 0.1593, 0.09, 0.469], ["Sr", "4e", 0.4083, 0.7477, 0.0026], ["Ga", "4e", 0.1043, 0.7287, 0.7394], ["Ga", "4e", 0.2688, 0.0862, 0.753], ["Ga", "4e", 0.3867, 0.0598, 0.2122], ["O", "4e", 0.1015, 0.1816, 0.8377], ["O", "4e", 0.1058, 0.7208, 0.9056], ["O", "4e", 0.1633, 0.5774, 0.1618], ["O", "4e", 0.228, 0.5819, 0.6515], ["O", "4e", 0.3369, 0.2381, 0.6387], ["O", "4e", 0.4133, 0.0586, 0.3771], ["O", "4e", 0.4243, 0.0104, 0.8654]], "relaxed_in": "r²SCAN", "starting_structure": "a measured one from the Crystallography Open Database"}, "values": {"host_band_gap_eV": 4.76, "stable_charges": [3, 1], "further_charges_may_be_stable": true, "transition_levels": [{"charges": "+3/+1", "above_valence_band_eV": 2.7, "below_conduction_band_eV": 2.06}], "formation_energy_with_fermi_level_at_valence_band_top_eV": {"+3": -5.54, "+2": -2.42, "+1": -0.14}, "formation_energy_with_fermi_level_in_mid_gap_eV": 1.6, "growth_for_these_energies": {"favours_the_defect": "most", "chemical_potentials_from_elements_at_0_K_eV": {"Ga": -0.05}, "in_equilibrium_with": ["solid Sr₃Ga₄O₉ from the Materials Project", "solid SrGa₄ from the Materials Project"]}, "opposite_growth": {"chemical_potentials_from_elements_at_0_K_eV": {"Ga": -4.06}, "in_equilibrium_with": ["O₂ gas at 1000 K and 1 bar", "solid Sr₂Ga₂O₅ from the Materials Project"], "adds_to_formation_energy_eV": 4.01}, "capture_of_a_carrier": {"charge_before": 2, "captures": "electron", "zero_phonon_line_eV": 2.49, "relaxation_energy_eV": 1.68, "mean_phonon_energy_meV": 36, "huang_rhys_factor": 47.0, "classical_barrier_to_nonradiative_capture_eV": 0.1, "emission_peak_if_radiative_eV": 0.81, "emission_width_at_300_K_eV": 0.75}}, "ground_state": {"method": "r²SCAN", "program": "our DFT code", "energy_above_hull_meV_per_atom": 4, "magnetic_order": "none"}, "notes_on_the_results": {"notes": ["Aligned by the mean electrostatic potential, HSE06's valence-band top lies 0.77 eV below r²SCAN's, and its conduction-band bottom 0.31 eV above r²SCAN's, whose gap is 3.68 eV with the supercell's settings. Unless it is said below, a deep level stays put while those edges move, so its depth changes by that edge's shift.", "The formation energies and levels are from single points in our DFT code with r²SCAN, at the same k-point, on the structures that VASP relaxed: the perfect cell's and the defect's at charges of +3, +2 and +1. The elements' energies are our DFT code's too, as the chemical potentials are. The structures, the spins, the orbitals that decide which states count, the band masses and the relaxation that follows a capture are VASP's. So are r²SCAN's own gap and band edges above.", "The level (+3/+1) takes more than one electron at once (negative U), and there the charge +2 lies 0.43 eV higher.", "At a charge of +3, it has 5 O at 1.94 to 2.03 Å, and one Sr atom has moved 0.8 Å away from it. At a charge of +1, it has 3 O at 2.06 to 2.33 Å and 1 Ga at 2.50 Å.", "These energies put the crystal 4 meV per atom above its competing phases of other formulas, which is within the functional's error, so it is taken as level with them, which narrows the chemical potentials' range or fixes them. From its element at 0 K, whatever else that would form, it costs 0.05 eV less.", "At a charge of +2 the defect can capture an electron from the conduction-band bottom, which frees 2.49 eV. The atoms then move, by 7.1 amu^½ Å in mass-weighted distance, and give 1.68 eV to phonons, so the emission peaks at 0.81 eV. Of that relaxation, 0.35 eV is the correction for the cell's size, mostly for the ions' polarisation beyond it. The motion and its forces are only those within the cell. By the forces that set off that motion, the phonons' mean energy is 36 meV, and so the Huang–Rhys factor is 47. That makes the band 0.58 eV wide at half its height in the cold, and 0.75 eV at 300 K. The two states' parabolas cross 0.10 eV up, which is the classical barrier to capture without light. Any error in HSE06's gap passes into these energies. This capture is at the level (+2/+1), 2.28 eV above the valence-band top and 2.49 eV below the conduction-band bottom. That isn't among the levels above, since the state at a charge of +2 misses being stable by 0.43 eV where it comes nearest. In that state, with one unpaired electron and 42% of the atoms' spin on one Ga, it has 4 O at 1.94 to 2.33 Å. Stiff modes rule the phonons' mean energy, so the Huang–Rhys factor is a lower bound. In our tests in GaN, this method's emission peaks were 0.15 to 0.9 eV too low.", "No run was made at a negative charge, since the search stops where PBEsol shows no level of the defect's own for more electrons, so such a state isn't ruled out. No search was made for a distortion that traps its electron on the host's atoms, and one so light is taken to stay free.", "No charge more negative than +1 was calculated. The defect may rearrange again to take more carriers, so which of those are stable isn't known.", "These numbers aren't settled, and are only for information. With the Fermi level at the valence-band top, the formation energy came out at 4.57 eV at a charge of 0. Counted from the valence-band top, the runs put the level (+1/0) at 4.72 eV.", "O₂ is taken as no richer than at 1000 K and 1 bar, and all else is at 0 K. With the Fermi level less than 1.85 eV above the valence-band top its energy is below zero, so it would form until it had pushed the Fermi level back.", "The size correction reaches 1.8 eV, so the energy at a charge of +3 is less sure. Each charge's spin was chosen in PBEsol, at a k-point that splits degenerate levels, so a higher one may be the true one. Only its likeliest places were calculated, so a lower one may have been missed. Only the nearest neighbours are listed, so longer bonds may be left out. HSE06 often makes so wide a gap too narrow, by a few tenths of an eV or, in the widest, by over 2 eV, so levels may lie further from one edge or both than is given, and one just inside the true gap may be missed. The edges' error also passes into the formation energies of charged states, and of those with a shallow or localised carrier."]}, "run_times": {"this_property": ["Our DFT code, r²SCAN single point (50 atoms, 18 k-points): 12 s on 16 vCPUs (AMD EPYC).", "Our DFT code, r²SCAN single point, 4 runs (1 k-point): from 57 s (101 atoms, charged cell) to 2.8 min (101 atoms, spin-polarised, charged cell) on 4 vCPUs (Intel Xeon), summing to 7.7 min.", "Our DFT code, HSE06 single point with band energies (50 atoms, 8 k-points, bands at 1 k-point): 2.8 min on 32 vCPUs (AMD EPYC).", "Our DFT code, r²SCAN single point with band energies (50 atoms, 36 k-points, bands at 4 k-points): 19 s on 16 vCPUs (AMD EPYC).", "Our DFT code, r²SCAN DFPT Γ-point phonons, permittivity and Born charges with their ground state (50 atoms, 18 k-points, further k-points of its own for the field's response): 5.1 min on 16 vCPUs (AMD EPYC).", "pydefect, finite-size charge corrections, 13 runs: 2 to 3 s each on 4 vCPUs, summing to 33 s.", "Its runs, timed or not, include those on the perfect crystal, and any on an element, but not those behind its hull of competing phases."]}}